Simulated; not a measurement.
{"title": "H* + H* → H₂(g), at the two atoms of one dimer (Si–H and Si–H) on Si(001)-2×1, strained by +1.5% in its plane", "sort": "recombinative desorption", "process": "epitaxy on Si from the vapour, or its doping, pretreatment or contamination", "equation": "H* + H* → H₂(g)", "surface": "Si(001)-2×1, strained by +1.5% in its plane: rows of dimers, eight to a cell. It is clean but for the reacting site. The site is the two atoms of one dimer (Si and Si), which each bear H. In the equation, * marks a group on the surface.", "series": [{"series": "recombinative desorption, as the strain changes (reaction: H* + H* → H₂(g); crystal: Si; face: (001)-2×1; cover of the other sites: none; at the two atoms of one dimer (Si–H and Si–H))", "what_changes": "the strain", "here": "strained by +1.5% in its plane"}, {"series": "recombinative desorption, as the reaction changes (crystal: Si; face: (001)-2×1; cover of the other sites: none; site: the two atoms of one dimer; strain: strained by +1.5% in its plane)", "what_changes": "the reaction", "here": "H* + H* → H₂(g), at the two atoms of one dimer (Si–H and Si–H)"}, {"series": "recombinative desorption, as the crystal changes (reaction: H* + H* → H₂(g); face: (001)-2×1; cover of the other sites: none; site: the two atoms of one dimer; strain: strained by +1.5% in its plane)", "what_changes": "the crystal", "here": "Si, at the two atoms of one dimer (Si–H and Si–H)"}, {"series": "recombinative desorption, as the cover of the other sites changes (reaction: H* + H* → H₂(g); crystal: Si; face: (001)-2×1; strain: strained by +1.5% in its plane; at the two atoms of one dimer (Si–H and Si–H))", "what_changes": "the cover of the other sites", "here": "none"}, {"series": "recombinative desorption, as the site changes (reaction: H* + H* → H₂(g); crystal: Si; face: (001)-2×1; cover of the other sites: none; strain: strained by +1.5% in its plane)", "what_changes": "the site", "here": "at the two atoms of one dimer (Si–H and Si–H)"}], "method": {"slab": "The slab has 7 atomic layers, and was built, before its strain, at the bulk's r²SCAN+rVV10 lattice constants. Its lowest two layers are held, as is the underside's ending of H. The top's reconstruction and cover were chosen, and weren't tested against others. For this record DFT relaxed all but the 64 held atoms of the slab's 146 (Si₁₁₂H₃₄), in a periodic cell of 15.61 by 15.61 Å at 90° (2.44 nm²) that is 27.5 Å high.", "dft": "Plane-wave PAW DFT in our DFT code, with a cutoff of 510 eV (around which the plane waves fade out), the single k-point (0.25, 0.25), Gaussian smearing of 0.02 eV and a dipole correction. Each gas is one molecule in a box, at the same cutoff. Structures were converged on r²SCAN+rVV10's own forces, to 0.03 eV/Å unless a doubt says otherwise, by our optimiser, in which a learned potential only chooses the next point. Each energy is then a single point with a search for lower electronic states, magnetic ones included. The values in HSE06-D3(BJ), rev-vdW-DF2 and RPBE are such single points on r²SCAN+rVV10's structures, and not those methods' own minima or saddles. RPBE has no dispersion term, so can put a state that dispersion binds, as it does a large adsorbed molecule, far too high.", "search": "Paths were searched with the potential PET-MAD (PET-MAD-S 1.6, learned from r²SCAN without spin), with D3(BJ) added. From 3 choices of reacting atoms it relaxed 96 poses with the bonds half made, tried to climb from 3 of them to saddles, and drove the bonds from 10 other starts, and found 13 paths, repeats included. 3 of the lowest paths were then tried in DFT. The record gives one that runs downhill from the gas if there is one, and otherwise the lowest, preferring those without side reactions. Each saddle has a negative curvature in DFT, and was followed down on both sides. A lower path, or another reaction altogether, may exist.", "zero_point_terms": "They are harmonic, from the vibrations of 8 atoms at and around the reacting bonds, with all the others held. Each is for r²SCAN+rVV10's own states, and needn't suit a method whose value is between others."}, "known_errors": ["This sort of step missed our check against measurements. Against 6 measured barriers to the desorption of H₂ from Si, Ge and diamond, and of HCl and HBr from Ge, with zero-point terms added and the lowest of our mechanisms for each, r²SCAN+rVV10 was off by 0.33 eV on average (15% of their mean size), and too high in 4. On the same structures the error was 0.34 eV (15%) in HSE06-D3(BJ), 0.43 eV (19%) in rev-vdW-DF2, 0.49 eV (21%) in RPBE. Of 8 differences over 0.3 eV between those cases, r²SCAN+rVV10 had the right sign in 8, and was off by 0.63 eV (39%) on average. Most of the references rest on desorption peaks with an assumed prefactor, and are uncertain by about 15%. The largest misses, on diamond, are each for one mechanism. ", "In 94 random steps of this kind, a second search with two to four times the tries found a path more than 0.1 eV lower, or one with no barrier, in 6, where barriers averaged 1.0 eV. Six slower ones hadn't ended, and neither search can find a mechanism that wasn't among its routes.", "On our structures, mostly of non-metals, VASP's single points repeated 133 of r²SCAN+rVV10's barriers to 0.008 eV on average (1% of their mean size), and 159 reaction energies to 0.012 eV (1%). A finer k-mesh moved such values by under 0.01 eV on average (under 1%), and by 0.17 eV at most.", "Energies are electronic ones, extrapolated to no smearing, with no zero-point, thermal or entropy terms and no spin–orbit coupling. They hold for this slab and coverage, and the slab's size wasn't varied for this case."], "reacting_bonds": {"site_and_mechanism": "the two groups join and leave", "bonds_to_form": ["H145–H146"], "bonds_to_break": ["Si11–H145", "Si12–H146"]}, "outcome": "One saddle was found on the path.", "values": [{"quantity": "barrier", "definition": "The energy of the saddle less that of the surface before the step.", "eV": {"r²SCAN+rVV10": 2.48, "HSE06-D3(BJ)": 2.45, "rev-vdW-DF2": 2.32, "RPBE": 2.32}, "agreement": "The slab's 3 methods with dispersion span 0.16 eV, or 6% of r²SCAN+rVV10's value.", "zero_point_term_to_add_eV": {"r²SCAN+rVV10": -0.11}}, {"quantity": "reverse barrier", "definition": "The energy of the saddle less that of the path's end.", "eV": {"r²SCAN+rVV10": 0.4, "HSE06-D3(BJ)": 0.46, "rev-vdW-DF2": 0.53, "RPBE": 0.6}, "agreement": "The slab's 3 methods with dispersion span 0.13 eV, or 32% of r²SCAN+rVV10's value.", "zero_point_term_to_add_eV": {"r²SCAN+rVV10": 0.01}}, {"quantity": "reaction energy", "definition": "The energy of the products apart less that of the surface before the step. It's negative where the step releases energy. The surface after is the lowest of 3 relaxed forms.", "eV": {"r²SCAN+rVV10": 2.13, "HSE06-D3(BJ)": 2.08, "rev-vdW-DF2": 1.85, "RPBE": 1.7}, "agreement": "The slab's 3 methods with dispersion agree on the sign, and span 0.28 eV, or 13% of r²SCAN+rVV10's value. RPBE, without dispersion, has the same sign as r²SCAN+rVV10.", "zero_point_term_to_add_eV": {"r²SCAN+rVV10": -0.16}}, {"quantity": "reaction energy before anything leaves", "definition": "The energy of the path's end less that of the surface before the step.", "eV": {"r²SCAN+rVV10": 2.08, "HSE06-D3(BJ)": 1.99, "rev-vdW-DF2": 1.79, "RPBE": 1.72}, "agreement": "The slab's 3 methods with dispersion agree on the sign, and span 0.29 eV, or 14% of r²SCAN+rVV10's value. RPBE, without dispersion, has the same sign as r²SCAN+rVV10.", "zero_point_term_to_add_eV": {"r²SCAN+rVV10": -0.12}}, {"quantity": "desorption energy of what leaves", "definition": "The energy of the products apart less that of the path's end. It includes the surface's relaxation afterwards, and no barrier to it was searched for.", "eV": {"r²SCAN+rVV10": 0.06, "HSE06-D3(BJ)": 0.09, "rev-vdW-DF2": 0.06, "RPBE": -0.02}, "agreement": "The slab's 3 methods with dispersion agree on the sign, and span 0.03 eV.", "zero_point_term_to_add_eV": {"r²SCAN+rVV10": -0.04}}], "rate_constants": {"about": "log₁₀ of rates in s⁻¹ over one saddle at one site, by harmonic transition-state theory. Each takes its method's energies, and r²SCAN+rVV10's quantum vibrations of the atoms that the zero-point terms cover, with those under 50 cm⁻¹ raised to that. The spread is that of the methods with dispersion. It isn't the whole error, since tunnelling, other paths, anharmonic motion and the other atoms' entropy are left out. None is given where a barrier is too low for the theory, or from a molecule that the method binds by under 3kT. They haven't been checked against measurements, and aren't rates of growth or etching.", "tables": [{"of": "From the surface before the step over the saddle.", "rates": [{"celsius": 400, "log10_per_second": {"r²SCAN+rVV10": -4.6, "HSE06-D3(BJ)": -4.3, "rev-vdW-DF2": -3.3, "RPBE": -3.3}, "spread_in_decades": 1.3}, {"celsius": 600, "log10_per_second": {"r²SCAN+rVV10": -0.4, "HSE06-D3(BJ)": -0.2, "rev-vdW-DF2": 0.5, "RPBE": 0.5}, "spread_in_decades": 0.9}, {"celsius": 800, "log10_per_second": {"r²SCAN+rVV10": 2.2, "HSE06-D3(BJ)": 2.4, "rev-vdW-DF2": 3.0, "RPBE": 3.0}, "spread_in_decades": 0.8}, {"celsius": 1000, "log10_per_second": {"r²SCAN+rVV10": 4.0, "HSE06-D3(BJ)": 4.1, "rev-vdW-DF2": 4.7, "RPBE": 4.6}, "spread_in_decades": 0.7}]}]}, "notes": ["HSE06-D3(BJ)'s values are less sure, since the program warned of the surface before the step, the saddle, the path's end and the surface after the step (dispersion reference change)."], "states": {"about": "All of these are r²SCAN+rVV10's, unless a key names another method. An atom's number is its place in the cell, and a bonded neighbour is any atom within about 1.3 times the sum of the covalent radii, which at a saddle can be a mere contact. Energies count from the surface before the step, with any arriving gas far away. An imaginary wavenumber is from DFT's curvature along a direction that the optimiser's model gave, so its size is a lower limit. Stiff vibrations are the harmonic ones above 1300 cm⁻¹, of the atoms around the reacting bonds alone. Bader's charges are left out where their basins were doubtful, and on a slab with covalent bonds between like atoms, where their signs can mislead. Löwdin's are on another scale, and are too positive by the electrons that their orbitals miss, as their mean shows. A slab's gap and edges are those of the whole thin slab at its k-points, surface states and underside included, so they aren't the material's own. Those points omit Γ, so they can overstate even the slab's gap, and serve only to compare states. Where a molecule has no bound empty level, its LUMO is a state of its box. The dipole is the whole cell's, and is positive where its positive end is on top.", "in_order": [{"state": "the surface before the step", "is": "a minimum", "energy_eV": 0.0, "lengths_Å": {"H145–H146": 3.45, "Si11–H145": 1.49, "Si12–H146": 1.49}, "stiff_vibrations_per_cm": [2161, 2170], "bonded_neighbours_Å": {"Si11": "H145 1.49, Si27 2.38, Si23 2.38, Si12 2.41", "Si12": "H146 1.49, Si28 2.37, Si24 2.37, Si11 2.41", "H145": "Si11 1.49", "H146": "Si12 1.49"}, "loewdin_charges_e": {"Si11": 0.15, "Si12": 0.18, "H145": -0.04, "H146": -0.04, "mean of all atoms": 0.04}, "gap_eV": {"r²SCAN+rVV10": 0.48, "HSE06-D3(BJ)": 0.85}, "band_edges_from_the_vacuum_eV": {"r²SCAN+rVV10": {"highest_filled": -5.24, "lowest_empty": -4.76}, "HSE06-D3(BJ)": {"highest_filled": -5.4, "lowest_empty": -4.56}}, "dipole_e_Å": -0.27}, {"state": "the path's start", "is": "a minimum", "energy_eV": 0.0, "lengths_Å": {"H145–H146": 3.48, "Si11–H145": 1.49, "Si12–H146": 1.49}}, {"state": "the saddle", "is": "a saddle", "energy_eV": 2.48, "lengths_Å": {"H145–H146": 0.98, "Si11–H145": 1.67, "Si12–H146": 2.04}, "angles_deg": {"Si11–H145–H146": 78, "Si12–H146–H145": 149}, "imaginary_wavenumber_per_cm": 873, "stiff_vibrations_per_cm": [1397, 1825], "bonded_neighbours_Å": {"Si11": "H145 1.67, H146 1.75, Si23 2.37, Si27 2.37, Si12 2.44", "Si12": "Si24 2.40, Si28 2.40, Si11 2.44", "H145": "H146 0.98, Si11 1.67", "H146": "H145 0.98, Si11 1.75"}, "loewdin_charges_e": {"Si11": 0.24, "Si12": -0.17, "H145": 0.06, "H146": 0.15, "mean of all atoms": 0.04}, "gap_eV": {"r²SCAN+rVV10": 0.47, "HSE06-D3(BJ)": 0.84}, "dipole_e_Å": -0.24}, {"state": "the path's end", "is": "a minimum", "energy_eV": 2.08, "lengths_Å": {"H145–H146": 0.75, "Si11–H145": 3.14, "Si12–H146": 4.01}, "stiff_vibrations_per_cm": [4370], "bonded_neighbours_Å": {"Si11": "Si12 2.34, Si27 2.35, Si23 2.35", "Si12": "Si11 2.34, Si24 2.40, Si28 2.40", "H145": "H146 0.75", "H146": "H145 0.75"}, "loewdin_charges_e": {"Si11": 0.24, "Si12": -0.13, "H145": 0.04, "H146": 0.04, "mean of all atoms": 0.04}, "gap_eV": {"r²SCAN+rVV10": 0.43, "HSE06-D3(BJ)": 0.8}, "dipole_e_Å": -0.32}, {"state": "the surface after the step", "is": "a minimum", "bonded_neighbours_Å": {"Si11": "Si12 2.33, Si27 2.39, Si23 2.39", "Si12": "Si11 2.33, Si24 2.35, Si28 2.35"}, "loewdin_charges_e": {"Si11": -0.12, "Si12": 0.23, "mean of all atoms": 0.04}, "gap_eV": {"r²SCAN+rVV10": 0.43, "HSE06-D3(BJ)": 0.8}, "band_edges_from_the_vacuum_eV": {"r²SCAN+rVV10": {"highest_filled": -5.28, "lowest_empty": -4.85}, "HSE06-D3(BJ)": {"highest_filled": -5.44, "lowest_empty": -4.64}}, "dipole_e_Å": -0.34}, {"state": "the leaving gas", "is": "a molecule of H₂", "lengths_Å": {"H145–H146": 0.74}, "stiff_vibrations_per_cm": [4428], "bonded_neighbours_Å": {"H145": "H146 0.74", "H146": "H145 0.74"}, "loewdin_charges_e": {"H145": 0.04, "H146": 0.04, "mean of all atoms": 0.04}, "homo_lumo_gap_eV": {"r²SCAN+rVV10": 10.91, "HSE06-D3(BJ)": 11.49}}]}, "structures": {"about": "Positions in Å of the reacting groups and the atoms that hold them, with the vacuum along +z. The slab is periodic in its plane, so two bonded atoms may be printed a cell apart. The minima and saddles are r²SCAN+rVV10's.", "the path's start": "Si11 8.49 7.80 14.88; Si12 10.90 7.80 14.90; Si23 7.93 5.81 13.71; Si24 11.59 5.89 13.67; Si27 7.93 9.79 13.71; Si28 11.59 9.71 13.67; H145 8.00 7.80 16.29; H146 11.47 7.80 16.28", "the saddle": "Si11 8.65 7.80 14.56; Si12 11.03 7.80 15.12; Si23 7.93 5.72 13.68; Si24 11.58 5.94 13.71; Si27 7.93 9.88 13.68; Si28 11.58 9.67 13.71; H145 8.31 7.80 16.20; H146 9.29 7.80 16.19", "the path's end": "Si11 8.80 7.80 14.45; Si12 11.04 7.80 15.15; Si23 7.92 5.75 13.71; Si24 11.59 5.96 13.72; Si27 7.92 9.85 13.71; Si28 11.59 9.65 13.72; H145 6.98 7.87 17.01; H146 7.67 7.89 17.31"}, "run_times": ["relaxations with the learned potential PET-MAD and D3(BJ) (146 atoms): 72 s on 8 vCPUs (AMD EPYC).", "r²SCAN+rVV10 relaxation in our DFT code, with the learned potential PET-MAD choosing the steps, 6 runs (144 to 146 atoms): 75 to 135 s each on 16 vCPUs (AMD EPYC, Intel Xeon).", "r²SCAN+rVV10 single point in our DFT code, with a search for lower electronic states, 10 runs (144 to 146 atoms): 156 to 568 s each on 16 vCPUs (AMD EPYC, Intel Xeon).", "search for the step's paths with the learned potential PET-MAD and D3(BJ) (146 atoms): 586 s on 16 vCPUs (Intel Xeon).", "r²SCAN+rVV10 search for saddles and their ends in our DFT code, with the learned potential PET-MAD choosing the steps (146 atoms): 3,939 s on 16 vCPUs (Intel Xeon).", "r²SCAN+rVV10 relaxation of a molecule in our DFT code, with the learned potential PET-MAD choosing the steps (2 atoms): 13 s on 8 vCPUs (AMD EPYC).", "r²SCAN+rVV10 single point of a molecule in our DFT code, with a search for lower electronic states (2 atoms): 31 s on 8 vCPUs (AMD EPYC).", "rev-vdW-DF2 single point of a molecule in our DFT code, with a search for lower electronic states (2 atoms): 18 s on 8 vCPUs (AMD EPYC).", "RPBE single point of a molecule in our DFT code, with a search for lower electronic states (2 atoms): 9 s on 8 vCPUs (AMD EPYC).", "HSE06-D3(BJ) single point of a molecule in our DFT code, with a search for lower electronic states (2 atoms): 16 s on 8 vCPUs (AMD EPYC).", "rev-vdW-DF2 single point in our DFT code, with a search for lower electronic states (146 atoms): 104 s on 16 vCPUs (AMD EPYC).", "RPBE single point in our DFT code, with a search for lower electronic states (146 atoms): 76 s on 16 vCPUs (AMD EPYC).", "HSE06-D3(BJ) single point in our DFT code, with a search for lower electronic states (146 atoms): 20 s on one H200.", "rev-vdW-DF2 single points on 3 structures in our DFT code, with a search for lower electronic states (146 atoms): 273 s on 16 vCPUs (AMD EPYC).", "RPBE single points on 3 structures in our DFT code, with a search for lower electronic states (146 atoms): 285 s on 16 vCPUs (AMD EPYC).", "HSE06-D3(BJ) single points on 3 structures in our DFT code, with a search for lower electronic states (146 atoms): 65 s on one H200.", "r²SCAN+rVV10 force constants by finite differences in our DFT code, 4 runs (144 to 146 atoms): 690 to 999 s each on 16 vCPUs (AMD EPYC, Intel Xeon).", "r²SCAN+rVV10 force constants by finite differences in our DFT code (2 atoms): 35 s on 8 vCPUs (AMD EPYC)."]}